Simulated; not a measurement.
{"formula": "Cu4SbP10", "space_group": "R3m", "property": "optical response and colour of a metal", "method": {"name": "r²SCAN", "program": "dft", "known_error": "In our tests on 21 metals, its reflectance near 633 nm missed the measured one by 4 percentage points in the median, but by 19 to 28 in copper, TiN and AuAl₂, and in an earlier test by 38 in VN."}, "notes": ["The spectrum is that of independent particles, without local fields or spin–orbit coupling. The free electrons' damping isn't calculated, but taken as 0.1 eV. The transitions between bands are smeared by 0.1 eV, and their lifetimes, which would smooth peaks and dips, are left out.", "A reflectance is a flat surface's at normal incidence, and the colour is that of its mirror reflection in daylight. They and ε are means over polarisations. The film is free-standing and has that mean ε, and the sunlight is AM1.5G. The sphere is far smaller than the wavelength, and a value for a range is a mean over photon energy.", "r²SCAN puts the filled d bands of Cu too high, so any transitions from them begin too low, in a true metal by some tenths of an eV.", "The lowest plasmon is taken as the first energy at which ε₁ rises through zero with an ε₂ under 2, or under 5 if that zero is sharp. The strongest peak of energy loss can lie far higher. Over 8 eV ε₁ often grazes zero, so the plasmon can be many eV wide, and another zero could have counted. Its energy hasn't been tested against measurement."], "values": {"unscreened_plasma_energy_of_free_electrons_eV": 2.65, "least_unscreened_plasma_energy_over_polarisations_eV": 2.0, "polarisation_of_plasmon_and_onset": "across c", "lowest_plasmon_eV": 18.56, "interband_onset_eV": null, "reflectance_percent": {"450 nm": 40, "550 nm": 39, "633 nm": 40, "650 nm": 40}, "permittivity_at_633_nm": {"ε1": 11, "ε2": 12}, "interband_ε2": {"0.5 eV": 11, "0.75 eV": 10, "1 eV": 7.7, "1.25 eV": 11, "1.5 eV": 9.8, "2 eV": 12, "3 eV": 15, "5 eV": 11}, "colour_CIELAB": {"L*": 69, "a*": 1, "b*": 0, "C*": 1}, "sunlight_absorbed_by_an_opaque_piece_percent": 60, "daylight_through_a_10_nm_film_percent": 34, "width_of_hyperbolic_range_eV": 0.0, "absorption_of_a_small_sphere_in_water_um2_per_um3": {"400 to 700 nm": 9.2, "700 to 1350 nm": 4.6}, "mean_interband_ε2_from_800_to_2500_nm": 9.9}, "structure": {"cell": {"a": 7.277, "c": 17.674}, "sites": [["Cu", "3a", 0, 0, 0], ["Cu", "9b", 0.1668, 0.8332, 0.4627], ["Sb", "3a", 0, 0, 0.564], ["P", "3a", 0, 0, 0.1271], ["P", "9b", 0.1618, 0.8382, 0.3354], ["P", "9b", 0.1692, 0.8308, 0.9584], ["P", "9b", 0.1703, 0.8297, 0.835]], "relaxed_in": "r²SCAN", "starting_structure": "a calculated one, made by putting other elements into a structure from the Materials Project or the Crystallography Open Database and relaxing it with the learned potential PET-OMat"}, "ground_state": {"method": "r²SCAN", "program": "dft", "energy_above_hull_meV_per_atom": 25, "magnetic_order": "none"}, "notes_on_the_results": {"notes": ["The free electrons' plasma energy is 2.65 eV (2.9 across c and 2.0 along c). The plasmon is given for light polarised across c, where the crystal conducts best. That polarisation's ε₁ first rises through zero at 0.69 eV, but with an ε₂ of 16 that is too damped to count as a plasmon. The lowest zero that is sharp, or has little loss, is the plasmon at 18.56 eV.", "Up to 8 eV, the mean ε₂ of the transitions between bands has local peaks of 11 at 0.6 eV and 16 at 3.9 eV. For light polarised across c, the ε₂ of the transitions between bands is already over 1 at 0.3 eV, the lowest energy that is looked at, so no onset is given. A clear window, in which it stays under 1 just above the plasmon, is looked for only where the plasmon lies under 5 eV.", "At 633 nm, depending on the polarisation, it reflects 41% across c and 38% along c, a contrast of 3 points.", "The absorption of a small sphere of it in water has no strong, clear peak between 0.5 and 5 eV, but rises to 46 μm² per μm³ by 5 eV. The sphere's plasmon needs ε₁ near −3.5 and a small ε₂.", "From 0.43 eV to 0.68 eV, ε₁ is negative for one polarisation and positive for another. But to count as hyperbolic it has to be larger in size than ε₂ in both, and no such range is 0.05 eV wide. Within that stretch it comes nearest at 0.49 eV, where ε is −11 + 20i across c and 4.8 + 8.3i along c."]}, "run_times": {"this_property": ["r²SCAN single point with independent-particle optics (15 atoms, 6×6×6 k-mesh, 151 bands, k·p interpolation between the k-points): 85 s on 4 vCPUs (AMD EPYC)."]}}